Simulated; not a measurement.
{"material": "amorphous AlGaO₃ on monolayer MoTe₂", "family": "amorphous insulators on monolayer channels", "design": {"channel": "MoTe2", "host": "Al", "guest": "Ga", "share": 0.5, "nitrogen": 0}, "what": "one periodic stack of amorphous AlGaO₃ and monolayer MoTe₂, with two interfaces", "formula": "Al34Ga34Mo12H8O106Te24", "method": "A stack is periodic, with one perfect trigonal prismatic sheet of 12 formula units between the two faces of a film of the insulator. The film was melted and quenched alone by the learned potential PET-MAD, with every mass set to 25 u, and four hydrogens on each face, which extra anions balance (two H₂O in an oxide). Restraints kept it within 21 Å, the anions apart, and each hydrogen on an anion near its face. That potential, with D3's dispersion, laid the sheet on the film and set the stack's height. Then r²SCAN+rVV10 relaxed its atoms for up to about eight steps at Γ, and r²SCAN at one other k-point lined up the sheet and the film's middle by the potentials at their atoms. The insulator's edges are medians over 6 cells of the glass alone, which PET-MAD quenched and r²SCAN relaxed. They are from PBE0 with 1/ε∞ of exact exchange, in one snapshot of PET-MAD's zero-point and 300 K vibrations. The sheet is cut from the 2H crystal, as r²SCAN+rVV10 relaxes that. Its edges are the free sheet's in HSE06, each moved as spin–orbit coupling moves r²SCAN's. The code is our DFT code, but for the crystal, the spin–orbit shifts and the glass's ε∞, which are VASP's.", "check_against_measurements": {"summary": "This method failed its check, against 20 barriers for holes by photoemission on MoS₂ and WS₂ of one or more layers. A change of insulator was 1.31 eV off (root mean square), where 0.5 was allowed and predicting no change gives 1.28. The values were 1.0 eV off, and the worst, one each of TiO₂ and ZnO, 2.5 eV. Three changes of channel on silica were 0.95 eV off, against 0.57. Six conduction edges by internal photoemission were from 0.4 eV too low to 1.4 eV too high. These figures are from before hydrogen was tethered to the anions in the melt. The channel's gap, which the barrier for electrons subtracts, is unchecked, as are the density, the permittivity and the bonds.", "properties": {}}, "caveats": ["The barriers rest on the dipoles of the film's faces, which the potential and the assumed amount of hydrogen set, and the standard errors leave that out. The potential feels no long-range field, and nothing keeps a film unpolarised. So a stack's barriers are for the film's middle, between faces whose own can differ by 2 eV. An insulator that is grown on a sheet may meet it quite differently, and its screening of the sheet's gap isn't included.", "A stack has a gap if r²SCAN gives it over 0.3 eV at its one k-point. The others are averaged in, and the mean is unsound if they are the majority.", "By our own rule, a cell is partly crystallised if its cations' strongest Bragg peak is over half a perfect crystal's. Glassy ones have 0.15 to 0.4 of it, and some lie between.", "The hybrid's gaps of these glasses can miss those of real films by about 2 eV either way. Silica's is 9.9 eV against a measured 8.9 (Afanas'ev and Stesmans, 2000).", "The quick quench leaves defects in some films, such as molecules of water, or silicon with under four anions."], "this_stack": {"electron_barrier_ev": 0.302, "hole_barrier_ev": 4.151, "r2scan_gap_at_one_k_point_ev": 1.067}, "mean_of_all_stacks": {"electron_barrier_ev": 0.5, "hole_barrier_ev": 3.954, "percent_with_a_gap": 100.0}, "partly_crystallised": false, "strongest_bragg_peak_of_the_cations": 0.126, "closest_pair_across_without_hydrogen": {"atoms": "Te–O", "angstrom": 3.02}, "hydrogens_on_no_anion": 0, "oxygens_with_two_or_more_hydrogens": 0, "quench_ps": 15.0, "structure_from_learned_potential": {"lattice_angstrom": [[12.271, 0.0, 0.0], [-6.135, 10.627, 0.0], [0.0, 0.0, 25.916]], "sites_fractional": [["Mo", 0.1783, 0.7058, 0.0809], ["Te", 0.8443, 0.3708, 0.0116], ["Te", 0.8424, 0.3721, 0.1508], ["Mo", 0.3444, 0.0406, 0.0829], ["Te", 0.0119, 0.7064, 0.0115], ["Te", 0.0107, 0.7028, 0.1493], ["Mo", 0.1761, 0.2062, 0.0825], ["Te", 0.8443, 0.873, 0.0123], ["Te", 0.8409, 0.8725, 0.1491], ["Mo", 0.3442, 0.5379, 0.0819], ["Te", 0.0111, 0.2065, 0.0122], ["Te", 0.0091, 0.2051, 0.1521], ["Mo", 0.5112, 0.8727, 0.0819], ["Te", 0.1766, 0.5364, 0.0129], ["Te", 0.1776, 0.5387, 0.1505], ["Mo", 0.5103, 0.3718, 0.0817], ["Te", 0.1775, 0.0405, 0.0133], ["Te", 0.1767, 0.04, 0.1517], ["Mo", 0.6759, 0.7046, 0.0807], ["Te", 0.3427, 0.3707, 0.0123], ["Te", 0.3438, 0.3717, 0.1519], ["Mo", 0.8445, 0.0411, 0.0813], ["Te", 0.5088, 0.7052, 0.012], ["Te", 0.511, 0.7053, 0.151], ["Mo", 0.6768, 0.2052, 0.0816], ["Te", 0.3458, 0.8763, 0.0134], ["Te", 0.3439, 0.8718, 0.1512], ["Mo", 0.8435, 0.5382, 0.0803], ["Te", 0.5096, 0.2044, 0.0124], ["Te", 0.512, 0.2068, 0.1516], ["Mo", 0.0108, 0.8723, 0.0815], ["Te", 0.6761, 0.5378, 0.0112], ["Te", 0.6781, 0.5394, 0.1501], ["Mo", 0.0094, 0.3706, 0.0822], ["Te", 0.677, 0.0385, 0.0117], ["Te", 0.6777, 0.0396, 0.1511], ["Al", 0.248, 0.6652, 0.8015], ["O", 0.6672, 0.5981, 0.6851], ["O", 0.3234, 0.8842, 0.5111], ["O", 0.0783, 0.8208, 0.5225], ["O", 0.6023, 0.6191, 0.8524], ["O", 0.0257, 0.3251, 0.7592], ["O", 0.3883, 0.2451, 0.2967], ["O", 0.2133, 0.1843, 0.8512], ["Al", 0.1993, 0.2469, 0.5157], ["O", 0.543, 0.2684, 0.4704], ["Al", 0.476, 0.131, 0.6596], ["Ga", 0.168, 0.4526, 0.722], ["Al", 0.886, 0.9879, 0.4895], ["O", 0.4273, 0.3332, 0.7301], ["O", 0.8089, 0.4093, 0.7157], ["O", 0.4434, 0.1103, 0.7264], ["O", 0.8454, 0.8141, 0.8874], ["O", 0.4608, 0.7416, 0.3282], ["Ga", 0.4896, 0.6645, 0.8245], ["O", 0.6567, 0.2049, 0.8935], ["Al", 0.0353, 0.7818, 0.3804], ["O", 0.1184, 0.1085, 0.3509], ["Ga", 0.2005, 0.41, 0.4146], ["Al", 0.9237, 0.5569, 0.8305], ["O", 0.0889, 0.5541, 0.8153], ["O", 0.7491, 0.58, 0.3001], ["Ga", 0.942, 0.9402, 0.7682], ["Ga", 0.1627, 0.7296, 0.5305], ["O", 0.989, 0.011, 0.6107], ["Al", 0.0625, 0.9393, 0.5647], ["O", 0.0787, 0.4704, 0.6688], ["O", 0.8745, 0.3846, 0.8304], ["O", 0.9649, 0.0921, 0.8014], ["O", 0.4778, 0.335, 0.8325], ["Al", 0.9165, 0.1564, 0.7517], ["Al", 0.4601, 0.2274, 0.7804], ["Ga", 0.4523, 0.7228, 0.7137], ["O", 0.9883, 0.8699, 0.714], ["O", 0.4991, 0.8175, 0.4543], ["O", 0.9685, 0.9451, 0.4426], ["Al", 0.6153, 0.4818, 0.8366], ["O", 0.2393, 0.6395, 0.4899], ["Ga", 0.3562, 0.182, 0.5679], ["O", 0.2371, 0.3767, 0.6805], ["O", 0.9093, 0.779, 0.3472], ["O", 0.254, 0.7673, 0.5957], ["Ga", 0.7953, 0.1194, 0.3675], ["O", 0.13, 0.7394, 0.3466], ["Ga", 0.3908, 0.6547, 0.4716], ["Ga", 0.2109, 0.125, 0.2901], ["Ga", 0.6988, 0.2379, 0.7293], ["Ga", 0.6262, 0.9418, 0.7718], ["O", 0.7846, 0.4698, 0.517], ["Al", 0.3831, 0.3735, 0.327], ["Ga", 0.5917, 0.1734, 0.5115], ["O", 0.4531, 0.8745, 0.7564], ["O", 0.2402, 0.1942, 0.4509], ["O", 0.2155, 0.9763, 0.2966], ["O", 0.8972, 0.1521, 0.3147], ["Al", 0.6542, 0.9634, 0.4527], ["O", 0.6999, 0.8129, 0.6154], ["Ga", 0.4017, 0.234, 0.4299], ["O", 0.3746, 0.3252, 0.5323], ["O", 0.4812, 0.6114, 0.7558], ["O", 0.1931, 0.5474, 0.3819], ["Al", 0.4861, 0.4906, 0.5353], ["O", 0.0609, 0.3101, 0.8649], ["O", 0.0423, 0.5637, 0.5436], ["Al", 0.0569, 0.1699, 0.8581], ["O", 0.2205, 0.5161, 0.58], ["Al", 0.0273, 0.7524, 0.7264], ["Al", 0.0927, 0.5818, 0.3422], ["Al", 0.6556, 0.8993, 0.5719], ["O", 0.1992, 0.3913, 0.4871], ["O", 0.9318, 0.4862, 0.3424], ["O", 0.4446, 0.5319, 0.3054], ["O", 0.4906, 0.8446, 0.5729], ["O", 0.6465, 0.1879, 0.6601], ["Ga", 0.925, 0.25, 0.451], ["O", 0.8055, 0.2588, 0.4043], ["O", 0.7308, 0.0363, 0.6128], ["Al", 0.7325, 0.7798, 0.8408], ["Al", 0.2049, 0.0353, 0.843], ["Ga", 0.7858, 0.6244, 0.3759], ["O", 0.9259, 0.698, 0.4321], ["Ga", 0.0655, 0.22, 0.3272], ["O", 0.3594, 0.8779, 0.3957], ["Al", 0.3989, 0.9247, 0.5732], ["O", 0.8257, 0.0714, 0.4401], ["O", 0.0001, 0.6924, 0.8723], ["Ga", 0.6753, 0.4379, 0.4691], ["O", 0.7305, 0.4631, 0.4012], ["O", 0.972, 0.366, 0.5018], ["O", 0.3903, 0.5512, 0.4198], ["O", 0.9447, 0.6358, 0.6766], ["Al", 0.9615, 0.8117, 0.4799], ["O", 0.9266, 0.6424, 0.7735], ["O", 0.1594, 0.9235, 0.8952], ["O", 0.6419, 0.9748, 0.3795], ["O", 0.565, 0.0398, 0.4705], ["O", 0.2751, 0.6222, 0.7383], ["Ga", 0.5379, 0.5063, 0.7324], ["O", 0.1963, 0.8316, 0.718], ["O", 0.2508, 0.8092, 0.8144], ["O", 0.0086, 0.0589, 0.9073], ["O", 0.8553, 0.3854, 0.6084], ["Al", 0.7138, 0.3175, 0.8461], ["O", 0.2414, 0.3735, 0.3458], ["O", 0.34, 0.071, 0.8087], ["O", 0.1884, 0.571, 0.2885], ["Ga", 0.496, 0.1768, 0.3242], ["Ga", 0.3443, 0.9457, 0.7636], ["O", 0.4585, 0.6559, 0.6485], ["O", 0.1279, 0.9144, 0.6234], ["O", 0.6617, 0.5065, 0.7713], ["O", 0.1425, 0.2121, 0.263], ["O", 0.7108, 0.785, 0.2758], ["O", 0.8976, 0.0366, 0.7071], ["Al", 0.0032, 0.1485, 0.5841], ["Al", 0.0184, 0.3886, 0.823], ["O", 0.9479, 0.2375, 0.6167], ["O", 0.2406, 0.7142, 0.9215], ["O", 0.3891, 0.2128, 0.6381], ["O", 0.91, 0.8747, 0.5297], ["Ga", 0.5848, 0.6924, 0.3186], ["O", 0.3951, 0.9726, 0.6391], ["Ga", 0.7595, 0.9446, 0.6657], ["O", 0.0444, 0.2702, 0.403], ["Ga", 0.7901, 0.5586, 0.7231], ["O", 0.461, 0.1069, 0.5601], ["Ga", 0.2258, 0.8529, 0.6483], ["O", 0.445, 0.6128, 0.5311], ["O", 0.3866, 0.1169, 0.3822], ["Ga", 0.3165, 0.5699, 0.3313], ["O", 0.1601, 0.9266, 0.402], ["O", 0.7398, 0.2219, 0.5431], ["O", 0.342, 0.6389, 0.8445], ["Al", 0.9903, 0.8341, 0.8716], ["Al", 0.7867, 0.3703, 0.3655], ["Ga", 0.3764, 0.6622, 0.5877], ["O", 0.6218, 0.8402, 0.8284], ["O", 0.1628, 0.2692, 0.5843], ["O", 0.5698, 0.5326, 0.5902], ["O", 0.0568, 0.93, 0.8147], ["O", 0.9993, 0.136, 0.5157], ["O", 0.177, 0.1301, 0.7059], ["Al", 0.52, 0.5293, 0.4162], ["Ga", 0.071, 0.9997, 0.6682], ["O", 0.7942, 0.8045, 0.7805], ["O", 0.752, 0.1204, 0.7563], ["O", 0.1933, 0.0903, 0.5435], ["O", 0.4375, 0.001, 0.3128], ["O", 0.7196, 0.9251, 0.5095], ["O", 0.9906, 0.8355, 0.2482], ["O", 0.5769, 0.5164, 0.4765], ["Ga", 0.935, 0.4812, 0.664], ["O", 0.6612, 0.278, 0.3237], ["Al", 0.1349, 0.4883, 0.5188], ["O", 0.6268, 0.8607, 0.7112], ["Al", 0.8853, 0.4248, 0.541], ["O", 0.4562, 0.3786, 0.3878], ["Ga", 0.1784, 0.7845, 0.8795], ["O", 0.6217, 0.2526, 0.7885], ["Al", 0.4152, 0.9026, 0.4582], ["Al", 0.7803, 0.2099, 0.609], ["Ga", 0.4854, 0.8986, 0.3482], ["Al", 0.2878, 0.9495, 0.3577], ["O", 0.6437, 0.649, 0.3804], ["Al", 0.6102, 0.6504, 0.6331], ["Ga", 0.1306, 0.3791, 0.6234], ["Ga", 0.1215, 0.0534, 0.4144], ["Ga", 0.8416, 0.7589, 0.2822], ["Al", 0.303, 0.2664, 0.6841], ["O", 0.7502, 0.478, 0.8583], ["H", 0.195, 0.593, 0.2525], ["H", 0.1376, 0.9074, 0.2819], ["H", 0.7778, 0.5239, 0.2884], ["H", 0.9903, 0.8853, 0.2196], ["H", 0.2986, 0.2577, 0.8476], ["H", 0.7145, 0.2097, 0.9195], ["H", 0.2882, 0.6852, 0.9008], ["H", 0.9249, 0.9861, 0.9059]]}, "structure_after_r2scan": {"lattice_angstrom": [[12.271, 0.0, 0.0], [-6.135, 10.627, 0.0], [0.0, 0.0, 25.916]], "sites_fractional": [["Mo", 0.1744, 0.7319, 0.0837], ["Te", 0.8397, 0.3957, 0.0153], ["Te", 0.839, 0.3983, 0.1545], ["Mo", 0.3437, 0.0669, 0.0864], ["Te", 0.0079, 0.7319, 0.0142], ["Te", 0.0078, 0.7279, 0.153], ["Mo", 0.1716, 0.2326, 0.0862], ["Te", 0.84, 0.8985, 0.0165], ["Te", 0.8382, 0.8977, 0.1525], ["Mo", 0.3428, 0.5644, 0.0851], ["Te", 0.0074, 0.2315, 0.0151], ["Te", 0.0061, 0.2309, 0.1568], ["Mo", 0.5064, 0.8956, 0.0852], ["Te", 0.1717, 0.5599, 0.0165], ["Te", 0.1737, 0.5643, 0.1525], ["Mo", 0.5061, 0.3957, 0.0856], ["Te", 0.1759, 0.0667, 0.0171], ["Te", 0.175, 0.0658, 0.1543], ["Mo", 0.6705, 0.7299, 0.0846], ["Te", 0.3396, 0.3963, 0.016], ["Te", 0.3403, 0.3978, 0.1554], ["Mo", 0.8427, 0.0682, 0.0854], ["Te", 0.5057, 0.7304, 0.0145], ["Te", 0.5067, 0.7302, 0.1553], ["Mo", 0.6717, 0.2316, 0.0855], ["Te", 0.3427, 0.9019, 0.0162], ["Te", 0.3401, 0.8962, 0.1547], ["Mo", 0.8412, 0.5644, 0.0836], ["Te", 0.5063, 0.2311, 0.0155], ["Te", 0.5082, 0.2321, 0.1563], ["Mo", 0.0078, 0.8963, 0.0849], ["Te", 0.6715, 0.563, 0.0152], ["Te", 0.675, 0.5651, 0.1536], ["Mo", 0.0039, 0.3931, 0.0858], ["Te", 0.6738, 0.0646, 0.0166], ["Te", 0.6731, 0.0645, 0.1546], ["Al", 0.2503, 0.6616, 0.8008], ["O", 0.6689, 0.5915, 0.6844], ["O", 0.3231, 0.8777, 0.5102], ["O", 0.0781, 0.8161, 0.5226], ["O", 0.6044, 0.6143, 0.8521], ["O", 0.0268, 0.3195, 0.7571], ["O", 0.386, 0.2349, 0.2955], ["O", 0.2168, 0.1798, 0.8504], ["Al", 0.1994, 0.2411, 0.5148], ["O", 0.5426, 0.2617, 0.4682], ["Al", 0.477, 0.1264, 0.6596], ["Ga", 0.1698, 0.4489, 0.7211], ["Al", 0.8861, 0.9829, 0.4884], ["O", 0.4297, 0.3287, 0.7298], ["O", 0.8104, 0.4042, 0.7141], ["O", 0.4442, 0.1052, 0.7261], ["O", 0.8489, 0.8073, 0.887], ["O", 0.4567, 0.7319, 0.3292], ["Ga", 0.492, 0.66, 0.8249], ["O", 0.6521, 0.1899, 0.8872], ["Al", 0.0344, 0.7734, 0.3808], ["O", 0.1194, 0.1023, 0.3495], ["Ga", 0.2007, 0.4044, 0.4139], ["Al", 0.9286, 0.5531, 0.8308], ["O", 0.0915, 0.5494, 0.8137], ["O", 0.7524, 0.584, 0.2951], ["Ga", 0.9469, 0.933, 0.7713], ["Ga", 0.1619, 0.7244, 0.53], ["O", 0.9882, 0.0066, 0.6097], ["Al", 0.0623, 0.9347, 0.5646], ["O", 0.0801, 0.4659, 0.6679], ["O", 0.8775, 0.3807, 0.8287], ["O", 0.9699, 0.0877, 0.7999], ["O", 0.4805, 0.3307, 0.832], ["Al", 0.9192, 0.1501, 0.7503], ["Al", 0.4624, 0.222, 0.7806], ["Ga", 0.4548, 0.7164, 0.7131], ["O", 0.9903, 0.866, 0.7149], ["O", 0.4993, 0.8107, 0.4536], ["O", 0.9677, 0.9395, 0.4416], ["Al", 0.6183, 0.4773, 0.837], ["O", 0.2393, 0.6334, 0.4889], ["Ga", 0.3565, 0.176, 0.5672], ["O", 0.2393, 0.3727, 0.6796], ["O", 0.91, 0.7709, 0.3466], ["O", 0.2512, 0.7646, 0.5951], ["Ga", 0.7938, 0.1122, 0.3664], ["O", 0.132, 0.735, 0.3463], ["Ga", 0.3902, 0.6477, 0.4702], ["Ga", 0.2074, 0.1145, 0.2869], ["Ga", 0.7013, 0.2327, 0.7287], ["Ga", 0.6276, 0.9362, 0.7716], ["O", 0.7823, 0.46, 0.5146], ["Al", 0.3792, 0.3635, 0.3243], ["Ga", 0.5915, 0.1682, 0.5101], ["O", 0.4558, 0.8717, 0.7563], ["O", 0.2394, 0.1874, 0.4501], ["O", 0.2162, 0.9688, 0.2962], ["O", 0.8985, 0.1478, 0.3146], ["Al", 0.6538, 0.9568, 0.4517], ["O", 0.7004, 0.8076, 0.6148], ["Ga", 0.3999, 0.2253, 0.4279], ["O", 0.3746, 0.3197, 0.532], ["O", 0.4841, 0.6072, 0.7557], ["O", 0.1916, 0.5406, 0.3813], ["Al", 0.488, 0.4844, 0.5338], ["O", 0.0652, 0.3063, 0.862], ["O", 0.0418, 0.5579, 0.5424], ["Al", 0.0613, 0.1663, 0.8574], ["O", 0.2216, 0.5125, 0.5794], ["Al", 0.0299, 0.7484, 0.7267], ["Al", 0.0926, 0.5761, 0.3412], ["Al", 0.6554, 0.8932, 0.5711], ["O", 0.1991, 0.3856, 0.4866], ["O", 0.9312, 0.4822, 0.3419], ["O", 0.4432, 0.5238, 0.3041], ["O", 0.4895, 0.8368, 0.5726], ["O", 0.6477, 0.1827, 0.6595], ["Ga", 0.9252, 0.2442, 0.4499], ["O", 0.8067, 0.2536, 0.4032], ["O", 0.7296, 0.0308, 0.6115], ["Al", 0.7351, 0.7751, 0.8414], ["Al", 0.2092, 0.0309, 0.8449], ["Ga", 0.783, 0.6152, 0.3709], ["O", 0.9265, 0.6916, 0.4324], ["Ga", 0.0664, 0.2142, 0.3263], ["O", 0.3589, 0.8698, 0.3951], ["Al", 0.3975, 0.9176, 0.5726], ["O", 0.8248, 0.065, 0.4393], ["O", 0.0078, 0.6877, 0.8728], ["Ga", 0.675, 0.4315, 0.4662], ["O", 0.7296, 0.457, 0.3983], ["O", 0.9721, 0.3597, 0.501], ["O", 0.3891, 0.5425, 0.4195], ["O", 0.9473, 0.6323, 0.6765], ["Al", 0.9617, 0.8064, 0.4793], ["O", 0.9293, 0.6377, 0.7736], ["O", 0.1646, 0.9201, 0.8969], ["O", 0.6403, 0.9686, 0.3788], ["O", 0.565, 0.0327, 0.4703], ["O", 0.2778, 0.6186, 0.7371], ["Ga", 0.5403, 0.5019, 0.7324], ["O", 0.1982, 0.8279, 0.7177], ["O", 0.2522, 0.8047, 0.8142], ["O", 0.0139, 0.0552, 0.9059], ["O", 0.856, 0.3811, 0.6073], ["Al", 0.7173, 0.3129, 0.8453], ["O", 0.2404, 0.3686, 0.3449], ["O", 0.343, 0.0663, 0.8091], ["O", 0.1865, 0.5646, 0.2877], ["Ga", 0.492, 0.1667, 0.3225], ["Ga", 0.3461, 0.9408, 0.7645], ["O", 0.4606, 0.648, 0.6478], ["O", 0.1265, 0.9113, 0.6237], ["O", 0.6643, 0.5037, 0.7714], ["O", 0.1464, 0.2113, 0.2633], ["O", 0.7097, 0.7895, 0.2792], ["O", 0.8999, 0.0341, 0.7042], ["Al", 0.0021, 0.1441, 0.5832], ["Al", 0.0205, 0.384, 0.8211], ["O", 0.9472, 0.2328, 0.616], ["O", 0.2632, 0.7271, 0.9223], ["O", 0.3908, 0.2083, 0.6375], ["O", 0.9107, 0.8708, 0.5289], ["Ga", 0.5803, 0.6843, 0.3173], ["O", 0.3952, 0.9688, 0.6381], ["Ga", 0.7594, 0.9405, 0.6648], ["O", 0.0456, 0.2627, 0.403], ["Ga", 0.7927, 0.553, 0.7236], ["O", 0.46, 0.1006, 0.5583], ["Ga", 0.2254, 0.8509, 0.648], ["O", 0.4458, 0.6061, 0.5297], ["O", 0.3845, 0.1071, 0.3812], ["Ga", 0.3128, 0.5602, 0.3291], ["O", 0.1591, 0.9192, 0.4019], ["O", 0.7393, 0.2171, 0.5423], ["O", 0.3433, 0.6335, 0.8432], ["Al", 0.9955, 0.8286, 0.8745], ["Al", 0.7861, 0.363, 0.3636], ["Ga", 0.38, 0.6542, 0.5868], ["O", 0.624, 0.8356, 0.828], ["O", 0.1618, 0.2645, 0.5831], ["O", 0.5735, 0.5288, 0.5884], ["O", 0.0617, 0.923, 0.8163], ["O", 0.9994, 0.1309, 0.5148], ["O", 0.1782, 0.1263, 0.7048], ["Al", 0.5179, 0.5199, 0.4142], ["Ga", 0.0663, 0.9958, 0.6686], ["O", 0.7952, 0.8008, 0.7804], ["O", 0.7542, 0.1143, 0.7555], ["O", 0.1933, 0.0854, 0.5432], ["O", 0.4354, 0.9915, 0.3118], ["O", 0.7192, 0.9185, 0.5086], ["O", 0.9936, 0.8704, 0.2526], ["O", 0.5759, 0.5082, 0.4746], ["Ga", 0.9369, 0.478, 0.6625], ["O", 0.6576, 0.2662, 0.3243], ["Al", 0.135, 0.4828, 0.518], ["O", 0.6276, 0.8554, 0.7106], ["Al", 0.8842, 0.4177, 0.5396], ["O", 0.4526, 0.3695, 0.3859], ["Ga", 0.1868, 0.7835, 0.8813], ["O", 0.6254, 0.2508, 0.7869], ["Al", 0.4151, 0.8958, 0.4574], ["Al", 0.7799, 0.2051, 0.6083], ["Ga", 0.4841, 0.8906, 0.3469], ["Al", 0.2846, 0.9383, 0.3566], ["O", 0.6413, 0.6388, 0.3783], ["Al", 0.6138, 0.6445, 0.6322], ["Ga", 0.1324, 0.3748, 0.6228], ["Ga", 0.1209, 0.0466, 0.4129], ["Ga", 0.8436, 0.7686, 0.2822], ["Al", 0.3053, 0.2621, 0.6838], ["O", 0.7533, 0.4729, 0.8578], ["H", 0.1869, 0.5775, 0.2507], ["H", 0.1365, 0.9031, 0.2813], ["H", 0.7796, 0.5303, 0.2793], ["H", 0.9866, 0.9141, 0.2229], ["H", 0.3023, 0.2534, 0.8476], ["H", 0.6849, 0.1873, 0.9204], ["H", 0.3027, 0.6897, 0.9016], ["H", 0.9282, 0.9874, 0.9094]]}, "definitions": "The barrier for holes is the channel's valence edge less the insulator's, and that for electrons is the insulator's conduction edge less the channel's. By our own rule, the glass's valence edge passes over one filled level for every 20 anions, which in oxides usually puts it 0.2 to 0.7 eV under the highest, and with nitrogen can put it further. Its conduction edge passes over up to as many empty levels that are spread over fewer than ten atoms.", "run_times": ["r²SCAN and HSE06 on the channel in our DFT code, 2 runs (3 to 12 atoms): 17 to 235 s each on 16 vCPUs (AMD EPYC, Intel Xeon).", "melt, quench and vibrations of the glass with PET-MAD, 6 runs (125 atoms): 2,563 to 3,198 s each on 4 vCPUs (AMD EPYC).", "r²SCAN relaxation of the glass in our DFT code, 6 runs (125 atoms): 83 to 258 s each on 16 vCPUs (AMD EPYC).", "levels of the glass in our DFT code, once with HSE06 and twice with dielectric-dependent PBE0, 6 runs (125 atoms): 264 to 330 s each on 16 vCPUs (AMD EPYC).", "melt and quench of the film with PET-MAD, 16 runs (182 atoms): 2,465 to 5,825 s each on 4 vCPUs (AMD EPYC).", "relaxation of the sheet on the film with PET-MAD and D3, 16 runs (218 atoms): 410 to 1,453 s each on 4 vCPUs (AMD EPYC).", "r²SCAN+rVV10 relaxation of the stack in our DFT code, 16 runs (218 atoms): 96 to 310 s each on 16 vCPUs (AMD EPYC, Intel Xeon)."]}